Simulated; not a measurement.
{"material": "amorphous As₃₆Ge₂₇Te₃₇", "nominal_atomic_percent": {"As": 36.0, "Ge": 27.0, "Te": 37.0}, "how_its_cells_were_made": "A learned potential (a NEP) cooled 6 melts of about 100 atoms (starting temperature 1200 K) at 0.7 K/ps, under 0.3 GPa, and another, PET-MAD, annealed them. VASP, in r²SCAN+rVV10 without spin, then relaxed each glass's atoms and volume at 0 K. The melts were cooled under a load, which was chosen to bring six trial glasses near their measured densities. So fast a quench leaves more disorder than a real glass has, and the composition may really crystallise or unmix.", "cell": "Number 3 of 6. One cell's values scatter about the glass's.", "atoms_in_the_cell": {"As": 36, "Ge": 27, "Te": 37}, "structure": {"method": "A learned potential's quench, last relaxed in r²SCAN+rVV10 by our DFT code.", "cubic_cell_side_angstrom": 14.402, "positions_angstrom": {"As": [[2.05, 11.78, 4.02], [14.16, 0.76, 3.93], [7.62, 8.67, 7.21], [7.99, 6.23, 7.19], [7.01, 10.67, 0.45], [3.75, 9.01, 9.9], [0.3, 3.38, 13.25], [4.07, 3.0, 6.68], [0.86, 11.91, 1.89], [1.52, 13.89, 5.19], [10.42, 13.65, 13.97], [1.24, 5.22, 5.49], [1.81, 6.04, 11.46], [6.11, 8.87, 5.16], [9.62, 9.34, 5.89], [8.02, 1.83, 12.97], [3.34, 10.68, 8.12], [12.48, 6.22, 12.14], [10.47, 4.65, 12.12], [0.93, 1.78, 2.01], [11.82, 6.98, 1.34], [9.92, 11.14, 13.17], [8.43, 12.01, 11.44], [5.58, 1.43, 9.62], [6.97, 5.89, 4.96], [14.32, 12.86, 9.29], [1.82, 2.87, 5.76], [3.67, 0.21, 4.26], [14.13, 4.66, 11.2], [8.18, 0.05, 0.31], [9.69, 5.76, 10.03], [4.57, 0.63, 6.5], [1.55, 14.04, 12.94], [11.95, 6.84, 9.78], [12.07, 10.68, 12.03], [4.81, 13.56, 12.9]], "Ge": [[0.33, 10.68, 5.38], [2.74, 2.36, 3.56], [1.57, 12.23, 11.07], [9.26, 6.36, 4.05], [1.49, 8.35, 10.58], [8.94, 0.37, 8.97], [1.89, 8.68, 1.64], [11.23, 12.57, 1.66], [13.83, 6.27, 2.45], [5.93, 3.63, 4.95], [1.96, 1.96, 12.05], [9.06, 7.9, 11.12], [13.3, 13.13, 2.88], [6.96, 5.37, 12.61], [5.72, 1.33, 12.1], [11.95, 12.33, 10.16], [0.83, 10.94, 7.9], [12.74, 1.95, 13.02], [6.53, 8.89, 13.15], [2.47, 5.4, 9.16], [7.04, 12.69, 13.39], [11.79, 8.82, 3.16], [4.01, 7.16, 8.34], [1.96, 14.06, 1.08], [3.82, 3.24, 9.18], [11.11, 9.07, 10.44], [10.04, 13.94, 11.04]], "Te": [[7.08, 13.07, 8.38], [6.94, 1.2, 5.09], [4.49, 8.34, 2.47], [6.98, 9.38, 10.55], [8.93, 8.89, 3.18], [0.21, 4.96, 7.92], [4.78, 6.97, 13.19], [10.42, 4.92, 2.25], [3.74, 7.91, 5.87], [13.39, 13.81, 12.78], [11.01, 7.01, 5.95], [4.7, 10.99, 1.61], [8.7, 7.36, 13.67], [10.73, 2.78, 6.15], [6.1, 5.78, 9.01], [10.68, 10.64, 8.43], [10.87, 0.25, 7.19], [12.46, 11.83, 5.01], [8.97, 12.18, 2.86], [4.09, 3.09, 13.14], [5.75, 11.5, 5.32], [0.45, 8.27, 4.01], [14.31, 8.62, 8.52], [3.87, 12.54, 9.89], [1.24, 10.06, 12.56], [7.8, 2.72, 9.15], [4.43, 4.21, 2.9], [9.42, 2.21, 3.81], [11.29, 1.9, 0.7], [1.67, 1.65, 9.52], [12.26, 10.26, 0.95], [1.56, 6.04, 1.04], [13.41, 4.44, 4.27], [7.07, 3.6, 0.26], [11.45, 2.56, 10.78], [4.61, 14.26, 1.04], [8.33, 12.45, 5.84]]}}, "density": {"method": "The volume that VASP's r²SCAN+rVV10 gave after the learned potential's quench.", "known_error": "It was about 4% under the measured density in 32 chalcogenide glasses and films.", "g_per_cm3": 5.21}, "thermal_conductivity": {"method": "Calculated by the harmonic theory of Allen and Feldman, in r²SCAN+rVV10 without spin, by our plane-wave PAW DFT code. That relaxed the cell's atoms again at its volume, to 0.003 eV/Å, and found its force constants by perturbation theory, at 300 eV and Γ. They were interpolated to 4×4×4 wavevectors. The long-ranged forces of the Born charges are left out in this cell, where the filled and empty levels at that k-point, which may be a defect's, lie within 0.5 eV, and the levels there are smeared by 0.05 eV. A mode's diffusivity sums its couplings to the others by the heat flux, and we gave that sum's delta function a Gaussian's standard deviation of 0.38 meV, which is four spacings of the lower half of the modes. The modes have Bose–Einstein statistics, and the structure is frozen at every temperature. Anharmonicity, the long free paths of sound waves, any electrons' heat and a film's interfaces are left out.", "known_error": "It usually reads low, and it failed its check on changes. For about 35 chalcogenide glasses and films at room temperature, it gave a median of about 0.75 of the measured value, and 0.6 to 1.15 for eight in ten. Most bulk selenides read about 0.7, as did Ge₂Sb₂Te₅, the best-measured film, while one laboratory's films and two Te-rich glasses mostly read high. It followed the changes among bulk Ge–Ga–Se glasses, but among like tellurides it did worse than assuming none. Other temperatures are unchecked, and many such glasses soften or crystallise below 600 K.", "cautions": ["Some of these results are doubtful; see the notes after them."], "at_300_k_w_per_m_k": 0.157, "along_x_y_and_z_at_300_k_w_per_m_k": [0.166, 0.177, 0.127], "by_temperature_w_per_m_k": {"100 K": 0.143, "150 K": 0.151, "200 K": 0.154, "250 K": 0.156, "300 K": 0.157, "400 K": 0.158, "500 K": 0.158, "600 K": 0.158}, "notes_on_the_results": {"cautions": ["In this cell, some interpolated modes away from Γ are imaginary, and are left out."]}}, "run_times": ["r²SCAN+rVV10 relaxation, perturbation theory and Allen–Feldman sums in our DFT code (100 atoms): 1,100 s on 16 vCPUs (AMD EPYC)."]}